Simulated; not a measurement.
{"formula": "Y2Cu3Zn", "space_group": "Fmmm", "property": "orbital make-up of the electronic states", "method": {"name": "r²SCAN, with Löwdin's projections of the states", "program": "our DFT code", "known_error": "In our tests on 61 crystals, our DFT code and VASP agreed within 0.05 eV on a centre and 1 point on a share nine times in ten, but another choice of orbitals often changes a share by 10 to 60% of itself, and typically moves a centre by 0.1 eV, or by 0.3 for an early metal's d and 0.7 for a metal's p."}, "notes": ["Our DFT code projects the states on free atoms' orbitals, made orthogonal by Löwdin's method, and our own script averages over energy, so counts and shares are approximate.", "A shell's centre is the mean energy of the middle 80% of its filled states, over all its element's atoms, and its marks are the means around their 10% and 90% points. Its count includes its share of the bonds, so a formally empty shell has one too.", "In our tests against measurement (in arXiv:1505.05245 and arXiv:2007.11150), r²SCAN put the d states of Zn and Cd 1.6 to 3.2 eV too high.", "Energies are from the Fermi level, and states are counted down to −12 eV, or −17 for Y 4d and Zn 3d. A shell may have gaps between its marks, so its centre is a mean and needn't be a level. Weight in a distant band can pull a mark far out, and the centre too.", "Densities of states are of both spins, and are converged to about 5%, except beside narrow peaks and in dips. Those at the Fermi level are averaged over about 0.1 eV, so beside a steep edge they take in its tail.", "The d shell of Y is wide enough to take in part of the neighbours' states, so its weight in the filled states and at the Fermi level can be too high."], "caution": "Some of these results are doubtful; see the notes after them.", "values": {"filled_shells": {"Y 4d": {"electrons_per_atom": 2.3, "centre_eV": -2.23, "lower_mark_eV": -5.0, "upper_mark_eV": -0.3}, "Cu 3d": {"electrons_per_atom": 9.7, "centre_eV": -3.22, "lower_mark_eV": -3.9, "upper_mark_eV": -2.5}, "Zn 3d": {"electrons_per_atom": 9.9, "centre_eV": -7.48, "lower_mark_eV": -7.5, "upper_mark_eV": -7.4}}, "states_at_the_fermi_level_per_eV_per_atom": 0.72, "mean_states_per_eV_per_atom_in_ranges_from_the_fermi_level": {"−1.5 to 0 eV": 0.47, "−0.3 to 0 eV": 0.59, "0 to 0.3 eV": 0.73, "0 to 1.5 eV": 0.69}, "shares_at_the_fermi_level_percent": {"Y 4d": 50, "Cu 3d": 6, "the rest": 44}, "states_at_the_fermi_level_per_eV_per_atom_of_its_element": {"Y 4d": 1.08, "Cu 3d": 0.087, "Zn 3d": 0.011}}, "structure": {"cell": {"a": 7.234, "b": 8.473, "c": 14.653}, "sites": [["Y", "8f", 0.25, 0.25, 0.25], ["Y", "8g", 0.2454, 0, 0], ["Cu", "8i", 0, 0, 0.1659], ["Cu", "16m", 0, 0.2497, 0.0832], ["Zn", "8i", 0, 0, 0.3336]], "relaxed_in": "r²SCAN", "starting_structure": "a calculated one from the Alexandria database"}, "ground_state": {"method": "r²SCAN", "program": "our DFT code", "energy_above_hull_meV_per_atom": 23, "magnetic_order": "none"}, "notes_on_the_results": {"notes": ["Within 1.5 eV of the Fermi level the density of states, per eV and atom and averaged over about 0.1 eV, is highest (0.89) at +0.45 eV. It stays above half of that from −0.83 to +1.43 eV. Within 1.5 eV of the Fermi level it is lowest (0.28) at −1.15 eV.", "The rest of the states lies in shells that aren't named, such as most elements' outer s, or in no orbital, as between the atoms. At the Fermi level it is so large that the named shells are a poor description. Most metals' empty p shells aren't projected on, so their neighbours' counts and shares take in part of that weight.", "The remaining notes are on the crystal's structure and ground state.", "Another structure of this formula, one from Alexandria in space group Cm, lies 16 meV per atom below the crystal."]}, "run_times": {"this_property": ["Our DFT code, r²SCAN single point with density of states (12 atoms, 7×7×7 k-mesh, 13×13×13 k-mesh for the density of states): 85 s on 16 vCPUs (Intel Xeon)."]}}